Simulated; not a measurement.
{"formula": "CuSiO3·H2O", "space_group": "R-3", "property": "the elastic constants, and the bulk, shear and Young's moduli", "method": {"name": "small strains, starting from the crystal as relaxed in LAK", "program": "VASP 6.6.1", "run_in": "LAK", "as_run": ["VASP strained the relaxed crystal, in LAK."], "in_general": "The cell is strained slightly along each independent direction, its atoms are relaxed, and the elastic constants are read from the stresses, in the ground state's own method and magnetic order. The moduli are Hill's means for a dense polycrystal at 0 K. They say how a perfect crystal gives at first, and nothing of when it yields or breaks. Our DFT code, VASP or ABINIT gives the forces and stresses, and our own scripts fit the constants to them. Outside our DFT code they also relax the atoms, and they correct VASP's stress for its cutoff."}, "notes": ["VASP strained the relaxed crystal, in LAK."], "structure": {"cell": {"a": 14.653, "c": 7.806}, "sites": [["Cu", "18f", 0.0037, 0.4063, 0.435], ["H", "18f", 0.0258, 0.15, 0.9483], ["H", "18f", 0.0639, 0.8896, 0.1932], ["Si", "18f", 0.0418, 0.8252, 0.5419], ["O", "18f", 0.0196, 0.7206, 0.4377], ["O", "18f", 0.0454, 0.8632, 0.0764], ["O", "18f", 0.0676, 0.5598, 0.3829], ["O", "18f", 0.0711, 0.1802, 0.4185]], "relaxed_in": "LAK", "starting_structure": "a measured one from the Crystallography Open Database"}, "values": {"bulk_modulus_in_GPa": 101, "shear_modulus_in_GPa": 42, "Young's_modulus_in_GPa": 112}, "notes_on_the_results": {"notes": ["Elastic constants in GPa (atoms relaxed under strains of about 1%, x along a and y in the plane of a and b, averaged over magnetic domains): C₁₁ = 158, C₁₂ = 78.2, C₁₃ = 66.3, C₃₃ = 176, C₄₄ = 44.8, C₁₄ = 12.1, C₁₅ = 6.4.", "A polycrystal, by Hill's mean: bulk modulus 101 GPa, shear modulus 42.4 GPa, Young's modulus 112 GPa, Poisson's ratio 0.32."]}, "run_times": {"this_calculation": ["The learned potential PET-OMat, finite-difference Hessian to precondition DFT's relaxation, 13 runs (48 atoms): 29 to 42 s each on 4 vCPUs (AMD EPYC), summing to 8.1 min.", "VASP, LAK relaxation in a fixed cell for the elastic constants, 13 runs (48 atoms, 48 k-points, spin-polarised): from 38 min (5 steps) to 3.0 h (12 steps) on 32 vCPUs, summing to 28 h.", "Together these used 886 vCPU-hours."]}}